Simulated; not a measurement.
{"formula": "Sr2YPt4Zn3", "space_group": "P-4m2", "property": "optical response and colour of a metal", "method": {"name": "r²SCAN", "program": "dft", "known_error": "In our tests on 21 metals, its reflectance near 633 nm missed the measured one by 4 percentage points in the median, but by 19 to 28 in copper, TiN and AuAl₂, and in an earlier test by 38 in VN."}, "notes": ["The spectrum is that of independent particles, without local fields or spin–orbit coupling. The free electrons' damping isn't calculated, but taken as 0.1 eV. The transitions between bands are smeared by 0.1 eV, and their lifetimes, which would smooth peaks and dips, are left out.", "A reflectance is a flat surface's at normal incidence, and the colour is that of its mirror reflection in daylight. They and ε are means over polarisations. The film is free-standing and has that mean ε, and the sunlight is AM1.5G. The sphere is far smaller than the wavelength, and a value for a range is a mean over photon energy.", "The lowest plasmon is taken as the first energy at which ε₁ rises through zero with an ε₂ under 2, or under 5 if that zero is sharp. The strongest peak of energy loss can lie far higher. Over 8 eV ε₁ often grazes zero, so the plasmon can be many eV wide, and another zero could have counted. Its energy hasn't been tested against measurement."], "values": {"unscreened_plasma_energy_of_free_electrons_eV": 3.74, "least_unscreened_plasma_energy_over_polarisations_eV": 3.47, "polarisation_of_plasmon_and_onset": "across c", "lowest_plasmon_eV": 11.68, "interband_onset_eV": null, "reflectance_percent": {"450 nm": 44, "550 nm": 54, "633 nm": 56, "650 nm": 57}, "permittivity_at_633_nm": {"ε1": -5.0, "ε2": 16}, "interband_ε2": {"0.5 eV": 53, "0.75 eV": 36, "1 eV": 26, "1.25 eV": 24, "1.5 eV": 25, "2 eV": 16, "3 eV": 9.2, "5 eV": 5.9}, "plasmonic_quality_−ε1/ε2_at_633_nm": 0.31, "colour_CIELAB": {"L*": 79, "a*": 0, "b*": 10, "C*": 10}, "sunlight_absorbed_by_an_opaque_piece_percent": 43, "daylight_through_a_10_nm_film_percent": 34, "width_of_hyperbolic_range_eV": 0.0, "absorption_of_a_small_sphere_in_water_um2_per_um3": {"400 to 700 nm": 23, "700 to 1350 nm": 6.0}, "mean_interband_ε2_from_800_to_2500_nm": 30}, "structure": {"cell": {"a": 4.293, "c": 11.398}, "sites": [["Sr", "2g", 0, 0.5, 0.2771], ["Y", "1a", 0, 0, 0], ["Pt", "1c", 0.5, 0.5, 0.5], ["Pt", "1d", 0, 0, 0.5], ["Pt", "2g", 0, 0.5, 0.8461], ["Zn", "1b", 0.5, 0.5, 0], ["Zn", "2g", 0, 0.5, 0.6208]], "relaxed_in": "r²SCAN", "starting_structure": "a calculated one from the Alexandria database"}, "ground_state": {"method": "r²SCAN", "program": "dft", "energy_above_hull_meV_per_atom": 74, "magnetic_order": "none"}, "notes_on_the_results": {"notes": ["The free electrons' plasma energy is 3.74 eV (3.9 across c and 3.5 along c). The plasmon is given for light polarised across c, where the crystal conducts best. That polarisation's ε₁ first rises through zero at 3.94 eV, but with an ε₂ of 6.9 that is too damped to count as a plasmon. The lowest zero that is sharp, or has little loss, is the plasmon at 11.68 eV.", "For light polarised across c, the ε₂ of the transitions between bands is already over 1 at 0.3 eV, the lowest energy that is looked at, so no onset is given. A clear window, in which it stays under 1 just above the plasmon, is looked for only where the plasmon lies under 5 eV.", "At 633 nm, by axis, ε is −1.4 + 15i across c and −12 + 18i along c. Depending on the polarisation, it reflects 51% across c and 68% along c, a contrast of 17 points.", "The absorption of a small sphere of it in water has no strong, clear peak between 0.5 and 5 eV, but rises to 85 μm² per μm³ by 5 eV. The sphere's plasmon needs ε₁ near −3.5 and a small ε₂.", "From 2.81 eV to 3.66 eV, ε₁ is negative for one polarisation and positive for another, and that is the widest of several such stretches. But to count as hyperbolic it has to be larger in size than ε₂ in both, and no such range is 0.05 eV wide. Within that stretch it comes nearest at 3.40 eV, where ε is −1.2 + 7.9i across c and 1.3 + 8.7i along c."]}, "run_times": {"this_property": ["r²SCAN single point with independent-particle optics (10 atoms, 294 k-points, 147-point k-mesh for the optics, 166 bands, k·p interpolation between the k-points): 1.8 min on 4 vCPUs (AMD EPYC)."]}}